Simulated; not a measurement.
{"formula": "NaH6TeO6F", "space_group": "R3", "property": "phonon spectrum", "method": {"name": "harmonic phonons by finite displacements in r²SCAN+rVV10", "program": "The DFT code for the forces and phonopy 4.13 for the dynamical matrices, with our own scripts for the force constants, their interpolation and the sums", "known_error": "In our tests of r²SCAN on insulators without moments, the highest optical frequency at Γ, without any longitudinal shift, was typically 1.3% from the measured one (91 crystals) and the entropy at 298 K 1.2% (62), with nine in ten within about 6 and 4%, but one soft polar mode was 30% too low. Those tests had phonopy's usual interpolation, and not this one, which hasn't been tested against measurement. It's least sure for the softest sound waves, which it can make too stiff or too soft, and so for the displacements, above all in layers, chains or molecules."}, "notes": ["The force constants are from frozen waves at 4 distinct wavevectors, on a superlattice that is at least 11 Å across.", "The LO–TO splitting is from Born charges and ε∞ found by perturbation theory with r²SCAN.", "The optical frequencies at Γ are without the shift of the longitudinal modes.", "The sums over the modes are given whether or not the crystal survives to each temperature, and leave out anharmonicity and thermal expansion.", "An instability between the calculated wavevectors could be missed, as could a weak one to a uniform strain.", "The Debye temperature is that of a Debye spectrum with the same mean frequency, and can lie far from the usual one, which rests on the sound waves.", "Wavevectors q are in the reciprocal axes of the conventional cell.", "The values leave out spin–orbit coupling.", "The remaining notes are on the crystal's structure and ground state.", "The gap in r²SCAN+rVV10 is typically 20 to 30% too narrow, by our tests."], "caution": "Some of these results are doubtful; see the notes after them.", "structure": {"cell": {"a": 5.929, "c": 13.414}, "sites": [["Na", "3a", 0, 0, 0], ["H", "9b", 0.016, 0.5404, 0.8991], ["H", "9b", 0.1091, 0.4097, 0.463], ["Te", "3a", 0, 0, 0.3715], ["O", "9b", 0.0208, 0.7391, 0.2938], ["O", "9b", 0.0978, 0.3748, 0.1196], ["F", "3a", 0, 0, 0.8214]], "relaxed_in": "r²SCAN+rVV10", "starting_structure": "a calculated one from the Materials Project"}, "values": {"has_imaginary_modes": false, "highest_frequency_cm-1": 3369, "optical_frequencies_at_gamma_cm-1": [131, 160, 160, 172, 189, 189, 206, 231, 231, 251, 251, 303, 331, 353, 353, 404, 415, 415, 634, 634, 638, 657, 657, 662, 685, 685, 769, 916, 937, 937, 1169, 1169, 1186, 1249, 1284, 1284, 2656, 2656, 3002, 3239, 3248, 3248], "highest_longitudinal_frequency_at_gamma_cm-1": 3366, "frequencies_at_zone_boundary_cm-1": {"q = (0, 1/2, 1)": [59, 90, 98, 104, 124, 141, 172, 183, 196, 202, 222, 226, 262, 270, 328, 356, 359, 381, 395, 406, 433, 610, 629, 640, 653, 669, 685, 695, 726, 733, 933, 939, 941, 1154, 1159, 1196, 1258, 1288, 1308, 2664, 2712, 3008, 3225, 3249, 3313], "q = (1/2, 0, 1/2)": [67, 83, 100, 122, 126, 141, 158, 184, 197, 205, 226, 233, 245, 277, 316, 353, 361, 373, 399, 417, 424, 631, 633, 642, 651, 657, 670, 704, 715, 745, 926, 937, 953, 1149, 1167, 1194, 1270, 1278, 1298, 2666, 2744, 3004, 3243, 3253, 3279], "q = (0, 0, 3/2)": [72, 72, 98, 98, 132, 140, 175, 202, 202, 215, 228, 228, 270, 270, 315, 334, 369, 369, 403, 403, 427, 617, 617, 646, 669, 669, 682, 691, 691, 759, 934, 934, 954, 1163, 1163, 1166, 1288, 1293, 1293, 2663, 2663, 3004, 3225, 3225, 3369]}, "dispersion_cm-1": {"(ζ, 0, 0)": {"ζ = 0": [0, 0, 0, 131, 160, 164, 172, 189, 190, 206, 231, 247, 251, 300, 303, 331, 353, 362, 404, 415, 424, 634, 635, 638, 657, 662, 676, 685, 707, 769, 916, 937, 949, 1169, 1172, 1186, 1249, 1284, 1298, 2656, 2779, 3002, 3239, 3248, 3272], "ζ = 3/4*": [66, 71, 103, 122, 127, 145, 159, 184, 202, 214, 224, 229, 254, 279, 326, 341, 363, 368, 397, 413, 427, 619, 625, 645, 663, 665, 670, 697, 707, 752, 928, 943, 947, 1155, 1166, 1183, 1272, 1288, 1299, 2663, 2695, 3005, 3230, 3238, 3337], "ζ = 3/2": [59, 90, 98, 104, 124, 141, 172, 183, 196, 202, 222, 226, 262, 270, 328, 356, 359, 381, 395, 406, 433, 610, 629, 640, 653, 669, 685, 695, 726, 733, 933, 939, 941, 1154, 1159, 1196, 1258, 1288, 1308, 2664, 2712, 3008, 3225, 3249, 3313]}, "(ζ, ζ, 0)": {"ζ = 0": [0, 0, 0, 131, 160, 164, 172, 189, 190, 206, 231, 247, 251, 300, 303, 331, 353, 362, 404, 415, 424, 634, 635, 638, 657, 662, 676, 685, 707, 769, 916, 937, 949, 1169, 1172, 1186, 1249, 1284, 1298, 2656, 2779, 3002, 3239, 3248, 3272], "ζ = 1/3*": [74, 85, 93, 118, 126, 147, 161, 184, 190, 206, 220, 232, 255, 272, 322, 357, 365, 370, 399, 412, 428, 616, 631, 640, 653, 669, 675, 702, 724, 733, 926, 941, 947, 1151, 1162, 1195, 1265, 1281, 1304, 2669, 2729, 3007, 3230, 3249, 3298], "ζ = 1/2": [59, 90, 98, 104, 124, 141, 172, 183, 196, 202, 222, 226, 262, 270, 328, 356, 359, 381, 395, 406, 433, 610, 629, 640, 653, 669, 685, 695, 726, 733, 933, 939, 941, 1154, 1159, 1196, 1258, 1288, 1308, 2664, 2712, 3008, 3225, 3249, 3313]}, "(0, 0, ζ)": {"ζ = 0": [0, 0, 0, 137, 160, 160, 186, 189, 189, 211, 231, 231, 251, 251, 322, 353, 353, 360, 413, 415, 415, 634, 634, 654, 657, 657, 680, 685, 685, 776, 937, 937, 943, 1169, 1169, 1186, 1261, 1284, 1284, 2656, 2656, 3004, 3248, 3248, 3366], "ζ = 3/4*": [48, 50, 95, 129, 134, 136, 177, 193, 202, 215, 225, 228, 255, 274, 318, 349, 355, 364, 402, 418, 420, 620, 627, 650, 664, 665, 681, 687, 690, 768, 930, 941, 949, 1163, 1170, 1175, 1275, 1285, 1292, 2654, 2664, 3004, 3236, 3237, 3367], "ζ = 3/2": [72, 72, 98, 98, 132, 140, 175, 202, 202, 215, 228, 228, 270, 270, 315, 334, 369, 369, 403, 403, 427, 617, 617, 646, 669, 669, 682, 691, 691, 759, 934, 934, 954, 1163, 1163, 1166, 1288, 1293, 1293, 2663, 2663, 3004, 3225, 3225, 3369]}}, "density_of_states": {"bin_width_cm-1": 200, "percent_of_modes": [20, 22, 5, 20, 7, 7, 7, 0, 0, 0, 0, 0, 0, 4, 0, 2, 7]}, "mean_frequency_cm-1": 876, "mean_frequency_by_element_cm-1": {"Na": 188, "H": 1614, "Te": 242, "O": 463, "F": 239}, "debye_temperature_of_the_mean_frequency_K": 1680, "widest_gap_cm-1": 1345, "branch_groups": [{"branches": 18, "range_cm-1": [0, 381], "kinetic_energy_percent": {"O": 52, "Na": 16, "F": 15, "Te": 13}}, {"branches": 3, "range_cm-1": [395, 433], "kinetic_energy_percent": {"O": 83}}, {"branches": 9, "range_cm-1": [610, 776], "kinetic_energy_percent": {"O": 59, "H": 34}}, {"branches": 3, "range_cm-1": [916, 954], "kinetic_energy_percent": {"H": 96}}, {"branches": 3, "range_cm-1": [1149, 1196], "kinetic_energy_percent": {"H": 94}}, {"branches": 3, "range_cm-1": [1249, 1308], "kinetic_energy_percent": {"H": 95}}, {"branches": 2, "range_cm-1": [2653, 2779], "kinetic_energy_percent": {"H": 93}}, {"branches": 1, "range_cm-1": [3002, 3008], "kinetic_energy_percent": {"H": 94}}, {"branches": 2, "range_cm-1": [3225, 3253], "kinetic_energy_percent": {"H": 94}}, {"branches": 1, "range_cm-1": [3272, 3369], "kinetic_energy_percent": {"H": 94}}], "zero_point_energy_meV_per_atom": 162.8, "vibrational_free_energy_meV_per_atom": {"50 K": 163, "100 K": 162, "200 K": 155, "298 K": 144, "600 K": 83, "1000 K": -41}, "vibrational_entropy_J_per_K_mol_atoms": {"50 K": 1.0, "100 K": 3.5, "200 K": 8.8, "298 K": 13.4, "600 K": 24.5, "1000 K": 34.6}, "isochoric_heat_capacity_J_per_K_mol_atoms": {"50 K": 2.1, "100 K": 5.4, "200 K": 10.0, "298 K": 13.2, "600 K": 18.2, "1000 K": 21.0}, "isochoric_specific_heat_at_298_K_J_per_g_K": 0.728, "mean_on_site_force_constant_N_per_m": {"Na": 55, "H": 213, "Te": 839, "O": 389, "F": 90}, "rms_displacement_along_one_axis_at_298_K_Å": {"Na": 0.126, "H": 0.155, "Te": 0.085, "O": 0.114, "F": 0.121}, "rms_displacement_along_one_axis_at_0_K_Å": {"Na": 0.068, "H": 0.127, "Te": 0.034, "O": 0.063, "F": 0.068}, "rms_displacement_by_axis_at_298_K_Å": {"Na": {"c": 0.143, "perpendicular to c": 0.117}, "H": {"c": 0.153, "perpendicular to c": 0.156}, "Te": {"c": 0.078, "perpendicular to c": 0.089}, "O": {"c": 0.112, "perpendicular to c": 0.115}, "F": {"c": 0.132, "perpendicular to c": 0.115}}}, "ground_state": {"method": "r²SCAN+rVV10", "program": "dft", "energy_above_hull_meV_per_atom": 0, "magnetic_order": "none"}, "notes_on_the_results": {"notes": ["For the interpolation, each force constant, apart from the dipoles' part, which is summed by Ewald's method, is shared among its pair's periodic images, with weights that fall as the seventh power of their distance, and the shares are then adjusted to meet Born and Huang's conditions of rotational invariance and zero stress. That leaves the modes at the superlattice's own wavevectors as they were calculated.", "The zone's boundary is listed only where a wave doubles the cell. The softest mode there has 50% of its kinetic energy on Te and 33% on O, and moves the atoms mostly perpendicular to c.", "The displacements are rough, since they rest on long waves that slide layers, chains or molecules past one another.", "The dispersion's lines are in the reciprocal axes of the conventional cell, and run from Γ up to the wave that doubles the primitive cell. A point with * is interpolated, which is least sure for the lowest branches, and can make a real mode imaginary, or an imaginary one real. At ζ = 0 the longitudinal modes have their shift for that direction."]}, "run_times": {"this_property": ["r²SCAN+rVV10 single point, 31 runs (15 atoms, 4×4×4 k-mesh): 10 to 15 s each on 4 vCPUs (AMD EPYC), summing to 6.5 min.", "r²SCAN+rVV10 single point, 109 runs (30 atoms, 32 k-points): 6 to 13 s each on 16 vCPUs (AMD EPYC), summing to 16 min.", "r²SCAN DFPT permittivity and Born charges with their ground state (15 atoms, 4×4×4 k-mesh, further k-points of its own for the field's response): 8 s on 16 vCPUs (AMD EPYC).", "phonopy, phonon spectrum and thermal properties from given force constants (15 atoms): 5 s on 4 vCPUs (AMD EPYC).", "phonopy, phonon spectrum and thermal properties from given force constants (15 atoms): 32 s on 1 vCPU (Intel Xeon).", "phonopy, phonon density of states from given force constants (15 atoms): 12 s on 1 vCPU (Intel Xeon).", "phonopy, phonon dispersion from given force constants (15 atoms): 1 s on 1 vCPU (Intel Xeon).", "Together these used 4.6 vCPU-hours."]}}